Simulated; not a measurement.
{"formula": "Rb3Tl3MgCl8", "space_group": "R-3m", "property": "effective masses", "method": {"name": "r²SCAN+rVV10 without spin–orbit coupling or phonons, as the bare bands' conductivity masses, averaged over each edge's carriers at 300 K", "program": "The DFT code and BoltzTraP2 26.3.1", "known_error": "Without spin–orbit coupling, masses in compounds of Tl, Pb, Bi, Po or At can be far off, and in our tests on two lead chalcogenides were about four times the measured ones or more."}, "notes": ["A carrier's mass is the harmonic mean over directions.", "The distance to the next band is the least at one k-point, among the states within 0.1 eV of the edge.", "Spin–orbit coupling on its heavy atoms can change the masses markedly.", "Spin–orbit coupling splits a degenerate valence top, and can make the holes' density-of-states mass lighter.", "Coordinates of k are in the reciprocal axes of the conventional cell.", "The remaining notes are on the crystal's structure and ground state.", "Without spin–orbit coupling, the gap in r²SCAN+rVV10 of a halide of Tl or Pb is typically about 10% too narrow.", "With spin–orbit coupling a gap in r²SCAN+rVV10 is usually too narrow, so it needn't be nearer the real one than the gap without."], "caution": "Some of these results are doubtful; see the notes after them.", "structure": {"cell": {"a": 9.043, "c": 21.652}, "sites": [["Rb", "9d", 0.5, 0, 0.5], ["Tl", "9e", 0.5, 0, 0], ["Mg", "3b", 0, 0, 0.5], ["Cl", "6c", 0, 0, 0.2513], ["Cl", "18h", 0.1332, 0.8668, 0.568]], "relaxed_in": "r²SCAN+rVV10", "starting_structure": "a calculated one from the Alexandria database"}, "values": {"electron_mass_mₑ": 1.4, "electron_masses_by_direction_mₑ": {"in the ab plane": 1.6, "along c": 1.1}, "electron_density_of_states_mass_mₑ": 2.8, "effective_density_of_conduction_states_at_300_K_per_cm3": 1.2e+20, "conduction_bottom_at": "zone-boundary point k = (0.5, 0, 0.5)", "distance_to_the_next_conduction_band_eV": 0.27, "hole_mass_mₑ": 1.7, "hole_masses_by_direction_mₑ": {"in the ab plane": 2.8, "along c": 0.92}, "hole_density_of_states_mass_mₑ": 5.7, "effective_density_of_valence_states_at_300_K_per_cm3": 3.4e+20, "valence_top_at": "zone-boundary point k = (0, 0, 1.5)", "distance_to_the_next_valence_band_eV": 0.0}, "ground_state": {"method": "r²SCAN+rVV10", "program": "dft", "energy_above_hull_meV_per_atom": 57, "magnetic_order": "none"}, "notes_on_the_results": {"notes": ["Three bands meet at the valence top, to within 5 meV.", "HSE06 puts the conduction bottom at zone-boundary point k = (0, 0, 1.5), so the electrons' masses may differ from these."]}, "run_times": {"this_property": ["r²SCAN+rVV10 single point with band energies, 6 runs (15 atoms, 3×3×3 k-mesh): from 6 s (bands at 125 k-points) to 45 s (bands at 320 k-points) on 16 vCPUs, summing to 2.0 min.", "BoltzTraP2, band interpolation and Boltzmann transport (15 atoms, 6 bands, 645 irreducible k-points): 15 s on 4 vCPUs (AMD EPYC).", "Together these used 34 vCPU-minutes."]}}